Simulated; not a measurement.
{"formula": "TiIr3", "space_group": "Pm-3m", "property": "vacancy", "of": {"defect": "Ir vacancy", "charge": 0}, "method": {"name": "r²SCAN supercell, relaxed in a fixed cell", "program": "dft", "known_error": "In 25 pure metals the vacancy's energy was 0.3 eV from the measured one on average and up to 1.1 eV off; no alloy or metallic compound was checked, and of magnetic compounds only two oxides, whose O vacancies were 0.3 and 0.9 eV too high."}, "notes": ["It is in a supercell of 48 atoms that repeats every 9.4 Å.", "In the compound the chemical potential of Ir is at most its element's, and wherever it is lower, the vacancy costs less by as much.", "The values leave out spin–orbit coupling."], "caution": "The crystal's structure or ground state is in some doubt; see the notes after the results.", "values": {"formation_energy_with_its_atom_put_in_its_element_eV": 3.19, "the_same_with_no_atom_moved_eV": 3.27, "element_as": "fcc Ir (space group Fm-3m)", "change_of_net_moment_muB": 0.0}, "structure": {"cell": {"a": 3.851}, "sites": [["Ti", "1a", 0, 0, 0], ["Ir", "3c", 0, 0.5, 0.5]], "relaxed_in": "r²SCAN", "starting_structure": "a measured one from the Crystallography Open Database"}, "ground_state": {"method": "r²SCAN", "program": "dft", "energy_above_hull_meV_per_atom": 0, "magnetic_order": "none"}, "notes_on_the_results": {"notes": ["Relaxing moves the nearest atoms: 4 Ti by 0.02 Å inwards on average; 8 Ir by 0.01 Å inwards on average.", "A learned potential (PET-OMat) gave DFT its first guess, and found no other low minimum by pushing the atoms around this vacancy.", "The remaining notes are on the crystal's structure and ground state.", "Learned potentials relaxed some other structures of this formula and put them higher, and DFT didn't calculate them, so one may still be lower."]}, "run_times": {"this_property": ["The learned potential PET-OMat, relaxations of a supercell with a vacancy (47 atoms, 1 defect position): 14 s on 16 vCPUs (Intel Xeon).", "r²SCAN relaxation in a fixed cell, 2 runs (3×3×3 k-mesh, 4 steps): 99 s (47 atoms) and 1.8 min (48 atoms) on 16 vCPUs (AMD EPYC).", "r²SCAN single point, 4 runs (47 atoms): from 23 s (3×3×3 k-mesh) to 5.9 min (6×6×6 k-mesh) on 16 vCPUs (AMD EPYC), summing to 9.7 min.", "r²SCAN single point, 2 runs (4 atoms): 8 s (324 k-points) and 44 s (2,592 k-points) on 4 vCPUs.", "Together these used 3.6 vCPU-hours.", "Its runs, timed or not, include those on the perfect crystal, but not any shared ones behind its element's energy."]}}